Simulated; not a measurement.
{"formula": "BiO(NO3)", "space_group": "Pcca", "property": "lattice thermal conductivity", "of": {"temperature_K": 600}, "method": {"name": "the phonons' Boltzmann equation with three-phonon, four-phonon and isotope scattering, and wave-like tunnelling between branches, on forces from r²SCAN+rVV10", "program": "The DFT code, phono3py 4.13 and FourPhonon 1.3, with our own scripts for the force constants", "known_error": "In our tests near 300 K, some in PBEsol, crystals that were too anharmonic for this method or had imaginary modes came out at 0.3 to 4 times the measured value."}, "notes": ["The crystal is taken as perfectly ordered, and any mixing of its elements on one kind of site, as in a solid solution, would usually lower the conductivity, and greatly if their masses differ widely.", "An element's sites are numbered in the order in which the structure lists them.", "Wavevectors q are in the reciprocal axes of the conventional cell.", "The vibrations are calculated without spin–orbit coupling, which can shift them with such heavy atoms.", "The remaining notes are on the crystal's structure and ground state.", "Without spin–orbit coupling, a wide gap in r²SCAN+rVV10 of an oxide of Bi is typically within about 10% of the measured edge of absorption.", "With spin–orbit coupling a gap in r²SCAN+rVV10 is usually too narrow, so it needn't be nearer the real one than the gap without."], "caution": "Some of these results are doubtful; see the notes after them.", "structure": {"cell": {"a": 5.63, "b": 9.223, "c": 5.646}, "sites": [["Bi", "4c", 0, 0.1321, 0.25], ["N", "4c", 0, 0.6366, 0.25], ["O", "4c", 0, 0.5067, 0.25], ["O", "4d", 0.25, 0, 0.0141], ["O", "8f", 0.1351, 0.2896, 0.8878]], "relaxed_in": "r²SCAN+rVV10", "starting_structure": "a guess, made by putting other elements into another crystal's structure, and relaxing or resizing it with learned potentials"}, "values": {"conductivity_W_per_m_K": null}, "ground_state": {"method": "r²SCAN+rVV10", "program": "dft", "energy_above_hull_meV_per_atom": 0, "magnetic_order": "none"}, "notes_on_the_results": {"notes": ["The conductivity isn't settled, since at 600 K the calculated widths of its phonons are on average 45.2% of their frequencies, counting none as over 100%, and we trust this perturbation theory only up to 8%. Without four-phonon scattering, whose calculated rates are unsure once they are so high, the mean width would be 10.9%. The fitted force constants give no imaginary phonon.", "Much of the heat would pass by tunnelling between modes, which this method overestimates in a crystal of weakly bound layers, chains or molecules. The solution itself came to 1.46 W/(m K), as a mean over directions. That and the figures below may be far off, and count as no values. In our tests, crystals that were too anharmonic mostly came out at 0.4 to 0.9 times their measured conductivities, but CuI at 4 times. The force constants were fitted to the forces in 58 randomly displaced supercells, with Born charges found by perturbation theory with r²SCAN.", "By direction, the solution came to 1.47 W/(m K) along a, 1.39 along b and 1.52 along c. The lowest isn't settled, since much of it is tunnelling between modes, which this method overestimates across weakly bound layers or chains.", "The heat capacity is 2.93 MJ/(m³ K). In displacements as large as classical thermal motion's, the cubic forces are 18% of the harmonic ones. The strongest bonds set that figure, which says little of a loosely held atom. Over all the modes, most of which carry little heat, the phonons' widths are on average 45.2% of their frequencies, and would be 10.9% without four-phonon scattering. Four-phonon collisions make 39% of the scattering of those that carry the heat.", "Half of the heat is carried by phonons below 179 cm⁻¹, and nine tenths below 444, in a spectrum that reaches 1640 and whose widest gap runs from 1236 to 1545. Half is carried by free paths of over 0.35 nm, in modes that hold 3.3% of the heat capacity. Half is carried by phonons that are faster than 2.1 km/s, and half by those that live longer than 0.12 ps. These medians follow whichever modes still carry the heat, so more scattering can raise them.", "By frequency, in steps of 50 cm⁻¹ from zero, the shares of the heat are 34, 4, 10, 4, 2, 11, 10, 10, 6 and 7%, with 2% above 500. By branch, counted from the lowest at each wavevector, the first 6 carry 15, 15, 5, 0, 0 and 0%, and the other 66 together 65%.", "These are the 8 modes with the largest shares of the heat on this mesh of 245 wavevectors, each with its number of equivalent wavevectors, its frequency, speed and lifetime, and their joint share: branch 1 at q = (1/7, 0, 1/7), ×4, 27 cm⁻¹, 2.2 km/s, 2.7 ps, 2.6%; branch 42 at q = (0, 1/5, 1/7), ×4, 354 cm⁻¹, 14 km/s, 0.10 ps, 2.5%; branch 2 at q = (0, 0, 1/7), ×2, 18 cm⁻¹, 2.1 km/s, 4.4 ps, 2.4%; branch 2 at q = (0, 1/5, 1/7), ×4, 24 cm⁻¹, 2.0 km/s, 2.6 ps, 2.1%; branch 1 at q = (1/7, 0, 0), ×2, 18 cm⁻¹, 2.1 km/s, 3.7 ps, 2.0%; branch 2 at q = (0, 1/5, 0), ×2, 16 cm⁻¹, 1.9 km/s, 5.4 ps, 1.9%; branch 2 at q = (1/7, 0, 0), ×2, 19 cm⁻¹, 2.2 km/s, 2.9 ps, 1.8%; branch 3 at q = (0, 1/5, 0), ×2, 25 cm⁻¹, 3.2 km/s, 1.5 ps, 1.5%. The modes nearest Γ also stand for the longer waves that the mesh misses, so their shares, and those of the lowest frequencies, depend on the mesh. The four-phonon rates are sampled at random, so the lifetime and share of a mode that is scattered mostly that way can be far off.", "It would be 29% higher without four-phonon scattering, the same with one isotope of each element, and the same by relaxation times, which treat every collision as resisting the flow. Tunnelling between modes gives 88% of it, or 1.3 W/(m K), which is left out of the shares of the heat above. In grains of 100 nm, whose walls scatter every phonon, it is 1.46 W/(m K), or 100% as much. That includes 1.3 W/(m K) of tunnelling, which was calculated again with the walls' scattering added to the modes' widths. Of the heat in those grains, tunnelling aside, half is carried below 190 cm⁻¹ and nine tenths below 446, and the lowest three branches carry 33%. Tunnelling isn't calculated again for the mean values without four-phonon scattering and with one isotope of each element, but is held at 1.3 W/(m K).", "By the fitted force constants, the lowest optical mode at Γ is 46 cm⁻¹, with 82% of its kinetic energy on O (47% on O1 and 34% on O3) and 12% on N; and the lowest mode of the waves that double the cell, at q = (0, 1/2, 0), is 21 cm⁻¹, moving the atoms mostly along c, with 76% of its kinetic energy on Bi and 20% on O (15% on O3). Under 40 cm⁻¹ the fit can be off by tens of cm⁻¹, and can hide a weak instability. A mode can be low because its atoms are heavy, so these shares needn't show which atom is held most loosely.", "At 600 K its phonons are strongly damped. Heat then also shifts their frequencies, which is left out, and can change the value by a third or more. The widths and the four-phonon share may be too high, and the conductivity too low, since the crystal has stiff bonds, with phonons up to 1640 cm⁻¹, and where such bonds swing, as in a molecular ion, this method can overstate four-phonon scattering.", "A separate calculation of its harmonic spectrum, by frozen waves, found no imaginary mode at its own wavevectors."]}, "run_times": {"this_property": ["Drawing of randomly displaced supercells: 2 s on 4 vCPUs (AMD EPYC).", "r²SCAN+rVV10 single point, 62 runs: from 8 s (72 atoms, 4 k-points) to 28 s (120 atoms, 6 k-points) on 16 vCPUs (AMD EPYC), summing to 18 min.", "r²SCAN DFPT permittivity and Born charges with their ground state (24 atoms, 36 k-points, further k-points of its own for the field's response): 15 s on 16 vCPUs (AMD EPYC).", "phono3py and FourPhonon, phonon Boltzmann transport with three-phonon scattering and randomly sampled four-phonon processes, after a fit of force constants to given forces (24 atoms, 245 three-phonon q-points): 5.0 min on 16 vCPUs (AMD EPYC).", "Together these used 6.1 vCPU-hours."]}}